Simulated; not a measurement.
{"formula": "LaNbAsO", "space_group": "P4/nmm", "property": "Bader charges", "method": {"name": "r²SCAN, with Bader's analysis of the density", "program": "our DFT code", "known_error": "In our tests on over 100 crystals, our DFT code's and VASP's mean charges of an element differed by 0.01 e in the median, and by about 0.3 e at most, in perchlorates, where our DFT code's match a calculation with all the electrons."}, "notes": ["A Bader charge is not an oxidation state: in a salt it's usually smaller, and in an alloy it also counts how the atoms share the space.", "Our own script averages the atoms' charges, and gives any maximum of the density on a bond between two like atoms of a non-metal or metalloid to those atoms.", "Electrons between the atoms, as in an electride, count as an atom's unless the density has a maximum there."], "caution": "The crystal's structure or ground state is in some doubt; see the notes after the results.", "values": {"mean_charges_e": {"La": 2.0, "Nb": 0.76, "As": -1.41, "O": -1.34}, "mean_basin_volumes_Å3": {"La": 19.6, "Nb": 17.8, "As": 27.9, "O": 13.2}}, "structure": {"origin_choice": 2, "cell": {"a": 4.059, "c": 9.536}, "sites": [["La", "2c", 0.25, 0.25, 0.371], ["Nb", "2a", 0.75, 0.25, 0], ["As", "2c", 0.25, 0.25, 0.8172], ["O", "2b", 0.75, 0.25, 0.5]], "relaxed_in": "r²SCAN", "starting_structure": "a calculated one from the Open Quantum Materials Database"}, "ground_state": {"method": "r²SCAN", "program": "our DFT code", "energy_above_hull_meV_per_atom": 2, "magnetic_order": "antiferromagnetic", "kind_of_order_is_decided_in_this_method": false}, "notes_on_the_results": {"notes": ["The remaining notes are on the crystal's structure and ground state.", "The magnetic order is undecided, since the lowest states are too close to rank with confidence. DFT often gives a metal weak moments that the real one lacks, so this one's may not be real."]}, "run_times": {"this_property": ["Our DFT code, r²SCAN single point with Bader charges (16 atoms, 288 k-points, spin-polarised): 31 s on 16 vCPUs (AMD EPYC)."]}}